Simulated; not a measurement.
{"formula": "HgTiO3", "space_group": "R-3c", "property": "band gap", "method": {"name": "HSE06, without phonons or spin–orbit coupling, but for the values that name the coupling", "program": "dft", "known_error": "In our tests on 25 oxides of early transition metals to which it gave 2 to 4 eV, HSE06 missed the measured gap, mostly an edge of absorption, by 0.4 eV on average, and was usually too wide."}, "notes": ["The change that spin–orbit coupling makes to the gap is from HSE06 made self-consistent with it.", "The remaining notes are on the crystal's structure and ground state.", "The measured crystal that matches it was made under high pressure, and may be only metastable at normal pressure.", "A real form can lie above another if it is made at high pressure or temperature. DFT can also misrank two forms, as r²SCAN puts rutile above anatase, and hcp Co above bcc."], "structure": {"cell": {"a": 5.385, "c": 13.64}, "sites": [["Hg", "6a", 0, 0, 0.25], ["Ti", "6b", 0, 0, 0], ["O", "18e", 0.4166, 0, 0.25]], "relaxed_in": "r²SCAN", "starting_structure": "a measured one from the Crystallography Open Database"}, "values": {"band_gap_eV": 2.79, "gap_type": "direct", "valence_top_at": "Γ", "conduction_bottom_at": "Γ", "least_direct_gap_eV": 2.79, "band_gap_with_spin_orbit_eV": 2.73, "least_direct_gap_with_spin_orbit_eV": 2.73}, "ground_state": {"method": "r²SCAN", "program": "dft", "energy_above_hull_meV_per_atom": 73, "band_gap_eV": 1.83, "band_gap_with_spin_orbit_eV": 1.75, "magnetic_order": "none"}, "notes_on_the_results": {"notes": ["The remaining notes are on the crystal's structure and ground state.", "Another structure of this formula, one built by analogy with a form of CdTiO₃, in space group R-3, lies 19 meV per atom below the crystal."]}, "run_times": {"this_property": ["HSE06 single point with band energies (10 atoms, 108 k-points, bands at 2 k-points): 15 s on 16 vCPUs (AMD EPYC).", "HSE06 single point (10 atoms, 3×3×3 k-mesh): 6 s on 16 vCPUs (AMD EPYC).", "HSE06+SOC single point (10 atoms, 3×3×3 k-mesh): 25 s on 16 vCPUs (AMD EPYC).", "Together these used 12 vCPU-minutes."]}}